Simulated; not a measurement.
{"formula": "Zr2RhPt5", "space_group": "Pbam", "property": "optical response and colour of a metal", "method": {"name": "r²SCAN", "program": "dft", "known_error": "In our tests on 21 metals, its reflectance near 633 nm missed the measured one by 4 percentage points in the median, but by 19 to 28 in copper, TiN and AuAl₂, and in an earlier test by 38 in VN."}, "notes": ["The spectrum is that of independent particles, without local fields or spin–orbit coupling. The free electrons' damping isn't calculated, but taken as 0.1 eV. The transitions between bands are smeared by 0.1 eV, and their lifetimes, which would smooth peaks and dips, are left out.", "A reflectance is a flat surface's at normal incidence, and the colour is that of its mirror reflection in daylight. They and ε are means over polarisations. The film is free-standing and has that mean ε, and the sunlight is AM1.5G. The sphere is far smaller than the wavelength, and a value for a range is a mean over photon energy. The dip is the lowest clear local minimum from 390 to 750 nm, and its place is only rough.", "The lowest plasmon is taken as the first energy at which ε₁ rises through zero with an ε₂ under 2, or under 5 if that zero is sharp. The strongest peak of energy loss can lie far higher. Over 8 eV ε₁ often grazes zero, so the plasmon can be many eV wide, and another zero could have counted. Its energy hasn't been tested against measurement."], "values": {"unscreened_plasma_energy_of_free_electrons_eV": 3.5, "least_unscreened_plasma_energy_over_polarisations_eV": 3.41, "polarisation_of_plasmon_and_onset": "none, as they are those of the mean ε", "lowest_plasmon_eV": 12.9, "interband_onset_eV": null, "reflectance_percent": {"450 nm": 59, "550 nm": 54, "633 nm": 55, "650 nm": 56}, "permittivity_at_633_nm": {"ε1": 12, "ε2": 28}, "dip_in_reflectance": {"wavelength_nm": 580, "reflectance_percent": 52}, "interband_ε2": {"0.5 eV": 12, "0.75 eV": 20, "1 eV": 16, "1.25 eV": 19, "1.5 eV": 29, "2 eV": 27, "3 eV": 32, "5 eV": 9.9}, "colour_CIELAB": {"L*": 79, "a*": 0, "b*": -4, "C*": 4}, "sunlight_absorbed_by_an_opaque_piece_percent": 45, "daylight_through_a_10_nm_film_percent": 15, "width_of_hyperbolic_range_eV": 0.0, "absorption_of_a_small_sphere_in_water_um2_per_um3": {"400 to 700 nm": 6.9, "700 to 1350 nm": 2.5}, "mean_interband_ε2_from_800_to_2500_nm": 19}, "structure": {"cell": {"a": 5.676, "b": 11.359, "c": 3.982}, "sites": [["Zr", "4g", 0.2416, 0.1219, 0], ["Rh", "2b", 0, 0, 0.5], ["Pt", "2d", 0, 0.5, 0.5], ["Pt", "4g", 0.2477, 0.3752, 0], ["Pt", "4h", 0.0057, 0.7502, 0.5]], "relaxed_in": "r²SCAN", "starting_structure": "a calculated one from the Alexandria database"}, "ground_state": {"method": "r²SCAN", "program": "dft", "energy_above_hull_meV_per_atom": 0, "magnetic_order": "none"}, "notes_on_the_results": {"notes": ["The free electrons' plasma energy is 3.50 eV (3.6 along a, 3.4 along b and 3.5 along c). The mean ε₁ first rises through zero at 0.59 eV, but with an ε₂ of 19 that is too damped to count as a plasmon. The lowest zero that is sharp, or has little loss, is the plasmon at 12.90 eV.", "Up to 8 eV, the mean ε₂ of the transitions between bands has local peaks of 36 at 1.7 eV and 33 at 2.8 eV. It is already over 1 at 0.3 eV, the lowest energy that is looked at, so no onset is given. A clear window, in which it stays under 1 just above the plasmon, is looked for only where the plasmon lies under 5 eV.", "The absorption of a small sphere of it in water has no strong, clear peak between 0.5 and 5 eV, but rises to 46 μm² per μm³ by 5 eV. The sphere's plasmon needs ε₁ near −3.5 and a small ε₂."]}, "run_times": {"this_property": ["r²SCAN single point with independent-particle optics (16 atoms, 240 k-points, 120-point k-mesh for the optics, 289 bands, k·p interpolation between the k-points): 11 min on 4 vCPUs (Intel Xeon)."]}}